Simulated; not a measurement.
{"title": "Re dissolved in Pd₂Si", "series": ["Guests in Pd₂Si, between the sites", "Guests in Pd₂Si, on the Pd site", "Guests in Pd₂Si, on the Si site", "Re in silicides, between the sites", "Re in silicides, on a metal's site", "Re in silicides, on a non-metal's site"], "method": "Plane-wave PAW DFT in our DFT code, in a neutral periodic cell of the ideal crystal, of fixed size, at 0 K, with no zero-point energy or spin–orbit coupling. The learned potential PET-OMat-S 1.0 proposed starting structures, and gives none of the values. r²SCAN relaxed them with quicker settings: a 2×2×2 k-mesh, a smearing of 0.2 eV, coarser grids, larger cores for a host's late metals, and plane waves that fade out around 390 eV. r²SCAN's energies are single points at those structures, on a 6×6×5 mesh (interpolated from a coarser one) with that cutoff at 450 eV and a search for lower electronic and magnetic states, and are extrapolated from a smearing of 0.1 eV to none. PBEsol, RPBE and optB86b-vdW gave single points on the coarse mesh, with spin only where r²SCAN has moments and with those structures stretched to each one's own lattice, and take r²SCAN's correction for the mesh.", "definitions": "A solution energy is that of putting one guest atom in the crystal, and is positive where that costs energy. The guest comes from hexagonal close-packed Re. A removed host atom goes to a reservoir at either of two limits. Each is where the host meets that pure element (face-centred cubic Pd; diamond-cubic Si) or, if that comes first, where the other element's vacancies cost nothing. Each method has its own limits, which are named as in r²SCAN. These are outer bounds, which ignore antisites, the host's other compounds and any that the guest would form. A relaxation volume is by how much the defect would swell the crystal at a fixed shape (which the bulk modulus also assumes), from the cell's pressure. The strain energy is roughly what that swelling would take off the solution energy, and hasn't been taken off. A route's highest saddle includes the making of any vacancy, and so is its activation energy in equilibrium, along its easiest direction. Routes and sites that aren't listed aren't compared, and may be lower.", "known_errors": "These solution energies haven't been checked against measurements. Interstitials' barriers in compounds haven't been checked against measurements. In compounds, activation energies were on average 51% off the measured ones, and 9 of 10 were too high. That misses our mark for the values. In tests, a final mesh 1.6 times as dense moved 9 solution energies by 0.03 eV on average (0.9% of their size, and 0.06 eV at most). Cells of twice the size moved 15 solution energies by 0.05 eV on average (1.4% of their size, and 0.19 eV at most). VASP in our DFT code's place moved 9 solution energies by 0.01 eV on average (0.3% of their size, and 0.03 eV at most).", "doubts": ["Some of these results are doubtful; see the notes after them."], "host": {"name": "Pd₂Si", "structure": "Fe₂P type", "space_group": "P-62m (189)", "r²SCAN lattice constants, Å": [6.468, 6.468, 3.505], "r²SCAN bulk modulus, GPa": 194, "supercell": "108 sites, at least 11.2 Å from their images", "formation energy, eV per atom": {"r²SCAN": -0.69, "PBEsol": -0.76, "RPBE": -0.66, "optB86b-vdW": -0.67}, "r²SCAN mean Bader charges, e": {"Pd": -0.38, "Si": 0.77}, "r²SCAN chemical potentials, in eV from the pure elements'": {"Pd-rich": {"Pd": 0.0, "Si": -2.08}, "Si-rich": {"Pd": -1.04, "Si": 0.0}}}, "sites": {"on the Pd site": {"solution energy, eV": {"against pure Pd": {"r²SCAN": 2.22, "PBEsol": 2.43, "RPBE": 2.15, "optB86b-vdW": 2.29}, "Pd-rich": {"r²SCAN": 2.22, "PBEsol": 2.43, "RPBE": 2.15, "optB86b-vdW": 2.29}, "Si-rich": {"r²SCAN": 1.18, "PBEsol": 1.29, "RPBE": 1.16, "optB86b-vdW": 1.27}}, "agreement": "r²SCAN, PBEsol, RPBE and optB86b-vdW put its value against pure Pd from 2.15 to 2.43 eV, a spread of 13% of r²SCAN's value.", "in r²SCAN": {"guest's nearest atoms' distances, Å": {"Si": [2.48, 2.54, 2.54, 2.54, 2.54], "Pd": [2.87, 2.87, 2.89, 2.89, 2.95, 2.95, 3.22]}, "guest's Bader charge, e": -0.14, "guest's Bader volume, Å³": 17.2, "guest's moment, μB": 0.0, "relaxation volume, Å³": 2.3, "those distances in the perfect crystal, Å": {"Si": [2.55, 2.65, 2.65, 2.65, 2.65], "Pd": [2.82, 2.82, 2.85, 2.85, 2.85, 2.85]}, "guest's distance from the site, Å": 0.11, "largest move of a host atom, Å": 0.24, "strain energy of the fixed cell, eV": 0.0, "atoms around the guest (x y z from it, Å)": "Si -2.48 0.04 0.00; Si 0.63 1.94 -1.52; Si 0.63 1.94 1.52; Si 0.70 -1.69 1.77; Si 0.70 -1.69 -1.77; Pd -1.71 -1.37 1.86; Pd -1.71 -1.37 -1.86; Pd 2.26 0.21 1.80; Pd 2.26 0.21 -1.80; Pd -1.77 1.61 1.73; Pd -1.77 1.61 -1.73; Pd 2.54 -1.99 0.00; Pd -0.66 -3.24 0.00; Pd -0.01 0.26 -3.46; Pd -0.01 0.26 3.46", "each Wyckoff site's energy over the lowest, with the quicker settings, eV": [["3f", 0.13], ["3g", 0.0]]}}, "on the Si site": {"solution energy, eV": {"against pure Si": {"r²SCAN": 4.3, "PBEsol": 4.71, "RPBE": 4.06, "optB86b-vdW": 4.32}, "Pd-rich": {"r²SCAN": 2.23, "PBEsol": 2.42, "RPBE": 2.07, "optB86b-vdW": 2.3}, "Si-rich": {"r²SCAN": 4.3, "PBEsol": 4.71, "RPBE": 4.06, "optB86b-vdW": 4.32}}, "agreement": "r²SCAN, PBEsol, RPBE and optB86b-vdW put its value against pure Si from 4.06 to 4.71 eV, a spread of 15% of r²SCAN's value.", "in r²SCAN": {"guest's nearest atoms' distances, Å": {"Si": [2.39], "Pd": [2.55, 2.55, 2.55, 2.67, 2.67, 2.67]}, "guest's Bader charge, e": 0.15, "guest's Bader volume, Å³": 17.4, "guest's moment, μB": 0.89, "relaxation volume, Å³": 8.9, "those distances in the perfect crystal, Å": {"Pd": [2.41, 2.41, 2.41, 2.65, 2.65, 2.65, 2.65, 2.65, 2.65]}, "guest's distance from the site, Å": 1.38, "largest move of a host atom, Å": 0.59, "strain energy of the fixed cell, eV": 0.03, "atoms around the guest (x y z from it, Å)": "Si 0.00 0.00 -2.39; Pd -0.64 -2.45 -0.34; Pd -1.79 1.79 -0.34; Pd 2.44 0.67 -0.34; Pd 1.52 -1.77 1.29; Pd -2.30 -0.42 1.29; Pd 0.78 2.21 1.28; Pd -2.34 -0.42 -2.05; Pd 0.81 2.24 -2.04; Pd 1.54 -1.81 -2.05", "each Wyckoff site's energy over the lowest, with the quicker settings, eV": [["2c", 0.0], ["1b", 1.37]]}}, "added, as an interstitial": {"solution energy, eV": {"r²SCAN": 2.4, "PBEsol": 2.75, "RPBE": 2.26, "optB86b-vdW": 2.51}, "agreement": "r²SCAN, PBEsol, RPBE and optB86b-vdW put it from 2.26 to 2.75 eV, a spread of 20% of r²SCAN's value.", "in r²SCAN": {"form": "The guest is on a site of Pd, 0.08 Å from its centre. Empty or shared sites: Pd (2.8 Å from the guest), Pd (2.8 Å from the guest). An atom of Pd (2.9 Å from the guest) lies off the sites, 2.36 Å from an atom of Si. An atom of Pd (2.9 Å from the guest) lies off the sites, 2.37 Å from an atom of Si. An atom of Pd (3.3 Å from the guest) lies off the sites, 2.34 Å from an atom of Si.", "guest's nearest atoms' distances, Å": {"Si": [2.39, 2.4, 2.43, 2.44], "Pd": [2.87, 2.89, 2.92, 2.94, 2.94, 3.0, 3.0, 3.01]}, "guest's Bader charge, e": -0.36, "guest's Bader volume, Å³": 17.6, "guest's moment, μB": 0.0, "relaxation volume, Å³": 19.3, "atoms around the guest (x y z from it, Å)": "Si 2.29 -0.35 -0.61; Si -0.98 -2.18 -0.22; Si -0.99 1.43 -1.69; Si -0.77 1.48 1.78; Pd 0.35 -2.23 1.77; Pd 2.21 -0.39 1.82; Pd 1.01 -2.04 -1.83; Pd -2.14 -0.77 1.86; Pd 1.63 1.66 -1.80; Pd -2.36 -0.69 -1.71; Pd -0.13 2.99 -0.08; Pd -2.64 1.44 0.15; Pd 1.70 2.19 1.78; Pd -0.07 -0.03 -3.40", "strain energy of the fixed cell, eV": 0.15}}}, "compared": {"Pd-rich": {"lowest of these sites": {"r²SCAN": "Pd site", "PBEsol": "Si site", "RPBE": "Si site", "optB86b-vdW": "Pd site"}, "each route's highest saddle over the guest on its lowest site, eV": {"as an interstitial": {"r²SCAN": 2.93, "PBEsol": 3.14, "RPBE": 2.72, "optB86b-vdW": 2.93}, "by Pd vacancies": {"r²SCAN": 2.78, "PBEsol": 3.06, "RPBE": 2.71, "optB86b-vdW": 2.85}}, "lowest of these routes": {"r²SCAN": "by Pd vacancies", "PBEsol": "by Pd vacancies", "RPBE": "by Pd vacancies", "optB86b-vdW": "by Pd vacancies"}}, "Si-rich": {"lowest of these sites": {"r²SCAN": "Pd site", "PBEsol": "Pd site", "RPBE": "Pd site", "optB86b-vdW": "Pd site"}, "each route's highest saddle over the guest on its lowest site, eV": {"as an interstitial": {"r²SCAN": 3.97, "PBEsol": 4.27, "RPBE": 3.64, "optB86b-vdW": 3.94}, "by Pd vacancies": {"r²SCAN": 1.74, "PBEsol": 1.9, "RPBE": 1.65, "optB86b-vdW": 1.84}}, "lowest of these routes": {"r²SCAN": "by Pd vacancies", "PBEsol": "by Pd vacancies", "RPBE": "by Pd vacancies", "optB86b-vdW": "by Pd vacancies"}}}, "notes_on_the_results": {"doubts": ["The route as an interstitial has doubts, which its own record lists."]}, "run_times": ["r²SCAN relaxation of the perfect supercell, in our DFT code (108 atoms): 83 s on 16 vCPUs (AMD EPYC).", "r²SCAN single points at the full cutoff, on the fine mesh with a search for lower electronic states, and on the coarse mesh, in our DFT code, 7 runs (108 to 109 atoms): 26 to 34 s each on one H100.", "single points in PBEsol, RPBE, optB86b-vdW, in our DFT code, 4 runs (108 to 109 atoms): 11 to 57 s each on one H100.", "relaxations of a reference crystal or molecule in each functional, in our DFT code, 8 runs (1 to 9 atoms): 6 to 83 s each on 8 vCPUs (AMD EPYC, Intel Xeon).", "a search for single sites' forms with the learned potential PET-OMat-S 1.0, which only proposes structures, 2 runs (108 atoms): 134 to 197 s each on 4 vCPUs (AMD EPYC).", "r²SCAN relaxations of one site, in our DFT code, 2 runs (108 atoms): 837 to 3,935 s each on 8 vCPUs (AMD EPYC 9755).", "a search for forms and paths with the learned potential PET-OMat-S 1.0, which only proposes structures, 2 runs (109 atoms): 1,095 to 1,251 s each on 8 vCPUs (AMD EPYC, Intel Xeon).", "a stretch of the search for the lowest path, which is many r²SCAN relaxations and elastic bands, in our DFT code (109 atoms): 1,669 s on one H100."]}